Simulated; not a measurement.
{"material": "amorphous SiO₂/largely crystalline HfO₂ with an oxide layer of 75% Ga and 25% Al", "family": "dipole layers between amorphous silica and largely crystalline hafnia", "design": {"dopant": "Al", "codopant": "Ga", "share": 75}, "added_cations_1e14_per_cm2": {"Al": 1.81, "Ga": 5.44}, "method": "Learned potentials made this structure. NEP89 quenched the two films, and PET-MAD relaxed them, and then, with every mass set to 25 u, melted the middle of the stack at 5000 K, held it at 3200 K for 4.5 ps, cooled it to 1400 K in 9 ps and then to 100 K, and relaxed it. r²SCAN at 500 eV (PAW, Γ point, dipole correction) then relaxed it for up to 12 steps, towards 0.12 eV/Å. Atoms tagged 0 stayed where the potentials put them, and those tagged 2 moved as one body. The undoped stacks' and crystalline oxides' values were calculated beforehand in the DFT code, with the same PAW files. A threshold shift is the vacuum step of a blank, which is the same stack with a layer of HfO₂, less this stack's.", "check_against_measurements": "This method missed its check: for six elements, differences between mean shifts were 0.32 V off, where 0.25 was allowed and predicting no change gives 0.44. That supports a large change's direction, and not its size. The other quantities are unchecked. Measured with Al alone, in other stacks: +40 mV for each 10¹⁴/cm² (Suarez-Segovia et al., IEEE Electron Device Letters), and +0.12 V for 0.56 nm of its oxide (Zheng et al., IEEE Transactions on Electron Devices, 2022). No measured shift was compared for Ga.", "limits": "There is no silicon channel, gate metal or fixed charge, and the layer was put at the interface by hand. The potentials have no explicit long-range electrostatics. PET-MAD's energies favour large dipoles more than r²SCAN's do, so it probably exaggerates differences between layers. The slab's free faces can set its gap. The melt's height is fixed by an assumed volume for each oxide, which the added thickness mostly repeats.", "note": "This is one small glass. Its step scatters from glass to glass by 0.6 to 1.2 V, depending on the layer, so only the mean of many is a prediction. A state's shares are as the DFT code divides it among the atoms, and another division would give other shares.", "zero_of_the_shifts": "The blank only adds HfO₂ to HfO₂, which should shift nothing, yet its vacuum step lies 0.26 ± 0.05 V from that of the stack with no layer, for an unknown cause. So the zero of these shifts is unsure by about that much, and those from the blank were mostly more negative than the measured ones.", "threshold_shift_of_all_cells_V": {"mean": 0.098, "standard_error": 0.073, "cells": 128, "mean_from_the_stack_with_no_layer": 0.363}, "r2SCAN": {"vacuum_step_hafnia_less_silica_eV": -0.837, "slab_gap_eV": 3.541, "highest_filled_state_shares": {"Si": 0.0, "O": 0.95, "Hf": 0.05, "Ga": 0.0, "Al": 0.0}, "lowest_empty_state_shares": {"Si": 0.04, "O": 0.55, "Hf": 0.04, "Ga": 0.36, "Al": 0.01}, "threshold_shift_V": -0.764, "largest_force_left_eV_per_angstrom": 0.088, "dopants": {"Al": {"effective_coordination_number": 4.2, "oxygen_bond_angstrom": 1.789, "share_of_its_oxygens_on_Si": 0.67, "share_of_its_oxygens_on_Hf": 0.33}, "Ga": {"effective_coordination_number": 3.77, "oxygen_bond_angstrom": 1.845, "share_of_its_oxygens_on_Si": 0.35, "share_of_its_oxygens_on_Hf": 0.53}}, "Si_O_Si_bridges": 43, "oxygens_on_one_Si": 10, "O_O_bonds": 0}, "structure_from_the_learned_potentials": {"cell_angstrom": [10.5, 10.5, 29.0], "elements": "Si Si Si Si O Si O O O O O O O O Si O Si O O O O Si Si O Si O Si Si O Si O Si O O Si O O Si Si O Si O O O Si O Si O O O O O O O O Si O O O Si O O O O O O Si O O O Si O O O O Hf Hf Hf O O Hf O Hf O Hf O O Hf O O Hf Hf O O Hf Hf O O Hf Hf O O O O Hf O O Hf O Hf O O Hf O O O O O O O Hf O O O O Hf Hf O O O O O Hf Hf O O O O O O O O Hf Hf Ga Ga Ga O Al O O O O O O O Ga Ga O Al O O Ga O", "tags": "10110101010010101001100110010000001010010001110011011111001011010101111012222222211112211112212111111122111221212121221211121121221112221212222211111111111111111111", "positions_angstrom": [[5.491, 9.009, 12.279], [0.029, 0.477, 6.466], [5.534, 3.257, 12.435], [2.076, 2.189, 10.193], [0.359, 4.674, 5.827], [9.546, 2.554, 11.242], [9.82, 3.483, 7.849], [8.739, 1.253, 11.775], [0.684, 6.24, 8.037], [6.989, 9.631, 12.126], [0.181, 1.954, 5.815], [3.672, 9.9, 8.118], [10.457, 7.487, 10.185], [10.15, 7.222, 5.838], [4.31, 3.973, 9.725], [7.643, 7.976, 5.916], [10.344, 6.087, 9.411], [6.54, 6.491, 7.714], [8.519, 3.264, 5.546], [4.556, 9.711, 10.99], [3.034, 1.311, 11.106], [5.299, 6.483, 8.726], [2.772, 0.63, 7.517], [7.032, 3.675, 12.792], [7.614, 0.249, 11.084], [7.267, 3.893, 7.768], [9.726, 9.904, 8.987], [3.162, 4.702, 13.806], [4.418, 3.445, 8.218], [9.18, 8.419, 6.343], [9.658, 9.838, 5.667], [4.358, 3.107, 6.647], [4.987, 6.878, 5.635], [2.139, 1.494, 8.745], [0.394, 4.921, 12.151], [1.559, 10.446, 6.675], [5.44, 7.406, 12.22], [0.732, 6.16, 6.407], [6.57, 6.749, 6.126], [5.166, 7.997, 9.282], [3.713, 6.039, 6.298], [9.44, 8.628, 7.962], [3.912, 6.239, 7.902], [5.146, 3.109, 10.829], [3.959, 9.034, 9.529], [1.246, 8.382, 12.242], [8.556, 4.02, 8.723], [9.779, 0.637, 7.911], [6.338, 0.99, 10.492], [1.191, 7.232, 14.712], [2.232, 6.563, 5.905], [0.529, 2.213, 10.667], [5.139, 5.374, 9.886], [9.622, 8.632, 13.71], [8.569, 3.202, 10.106], [0.338, 7.627, 13.421], [7.074, 5.351, 5.475], [8.817, 5.601, 9.046], [9.901, 3.647, 12.435], [9.993, 3.36, 6.238], [0.471, 5.065, 10.529], [2.752, 3.712, 10.104], [3.708, 4.437, 5.95], [0.55, 9.878, 9.931], [3.584, 1.677, 6.558], [1.879, 4.743, 12.832], [7.146, 3.866, 6.144], [4.585, 4.566, 12.919], [2.588, 8.301, 9.977], [8.428, 9.979, 9.919], [1.118, 8.521, 10.632], [5.812, 2.971, 5.914], [0.759, 2.074, 15.755], [0.737, 6.741, 23.472], [7.741, 6.74, 23.465], [4.24, 0.122, 21.994], [5.989, 2.786, 23.095], [7.74, 0.123, 21.996], [5.99, 4.257, 21.702], [9.492, 6.785, 21.509], [9.489, 2.786, 23.101], [0.353, 9.582, 16.076], [0.664, 9.908, 18.058], [9.704, 3.132, 17.784], [7.82, 9.625, 18.207], [5.991, 6.784, 21.509], [9.49, 4.257, 21.711], [2.77, 2.061, 16.11], [7.75, 9.057, 16.335], [4.171, 5.65, 19.884], [5.935, 6.545, 19.28], [7.74, 5.371, 21.992], [7.736, 3.934, 23.522], [0.814, 5.904, 19.744], [0.74, 5.373, 21.997], [7.687, 4.129, 17.893], [4.017, 0.298, 19.796], [7.449, 7.942, 19.213], [0.755, 4.483, 18.191], [2.598, 1.999, 19.457], [2.165, 8.755, 18.696], [7.78, 2.952, 19.625], [2.486, 1.537, 21.512], [2.489, 9.51, 21.711], [9.5, 1.872, 19.479], [0.634, 0.484, 19.827], [5.964, 10.412, 18.193], [0.738, 0.124, 21.998], [5.992, 1.534, 21.512], [6.027, 1.747, 19.286], [2.486, 6.788, 21.514], [9.336, 0.666, 17.716], [4.24, 5.372, 21.993], [3.472, 8.686, 16.102], [4.241, 6.738, 23.467], [9.282, 0.747, 14.767], [9.489, 9.508, 21.706], [4.24, 3.931, 23.52], [2.34, 0.71, 17.79], [5.99, 9.506, 21.705], [4.021, 9.805, 17.975], [7.885, 0.412, 19.878], [9.508, 5.612, 17.851], [0.739, 1.491, 23.472], [9.776, 8.614, 18.629], [9.263, 6.83, 19.386], [2.49, 2.785, 23.098], [7.747, 5.514, 19.875], [7.738, 9.182, 23.522], [0.736, 9.183, 23.523], [6.318, 5.532, 17.683], [2.346, 3.298, 17.674], [2.711, 6.917, 19.29], [2.488, 8.036, 23.099], [4.24, 9.18, 23.521], [0.74, 3.934, 23.525], [4.28, 0.64, 16.22], [7.74, 1.491, 23.471], [2.16, 6.159, 17.436], [4.239, 1.489, 23.466], [2.49, 4.258, 21.708], [9.489, 1.537, 21.515], [5.99, 8.034, 23.095], [9.489, 8.035, 23.095], [9.418, 2.043, 16.191], [0.646, 0.438, 14.804], [9.049, 9.395, 15.218], [8.332, 3.55, 15.761], [3.818, 10.009, 14.926], [6.441, 2.64, 17.565], [0.788, 3.138, 19.73], [4.523, 7.914, 18.69], [4.354, 2.809, 19.509], [3.153, 3.548, 14.876], [5.076, 1.811, 12.91], [10.23, 6.229, 12.809], [5.378, 6.328, 13.64], [7.55, 4.332, 14.378], [4.786, 9.485, 13.624], [4.755, 1.129, 11.277], [3.643, 6.138, 14.508], [6.799, 5.922, 14.606], [2.572, 7.101, 15.854], [2.406, 0.498, 14.478]]}, "structure_after_r2SCAN": {"cell_angstrom": [10.5, 10.5, 29.0], "elements": "Si Si Si Si O Si O O O O O O O O Si O Si O O O O Si Si O Si O Si Si O Si O Si O O Si O O Si Si O Si O O O Si O Si O O O O O O O O Si O O O Si O O O O O O Si O O O Si O O O O Hf Hf Hf O O Hf O Hf O Hf O O Hf O O Hf Hf O O Hf Hf O O Hf Hf O O O O Hf O O Hf O Hf O O Hf O O O O O O O Hf O O O O Hf Hf O O O O O Hf Hf O O O O O O O O Hf Hf Ga Ga Ga O Al O O O O O O O Ga Ga O Al O O Ga O", "tags": "10110101010010101001100110010000001010010001110011011111001011010101111012222222211112211112212111111122111221212121221211121121221112221212222211111111111111111111", "positions_angstrom": [[5.458, 9.069, 12.22], [0.029, 0.477, 6.466], [5.5, 3.347, 12.39], [2.064, 2.209, 10.185], [0.359, 4.674, 5.827], [9.536, 2.561, 11.233], [9.82, 3.483, 7.849], [8.738, 1.257, 11.756], [0.684, 6.24, 8.037], [6.962, 9.674, 12.103], [0.181, 1.954, 5.815], [3.672, 9.9, 8.118], [10.454, 7.497, 10.164], [10.15, 7.222, 5.838], [4.274, 3.999, 9.705], [7.643, 7.976, 5.916], [10.334, 6.096, 9.4], [6.54, 6.491, 7.714], [8.519, 3.264, 5.546], [4.554, 9.772, 10.929], [3.035, 1.359, 11.107], [5.299, 6.483, 8.726], [2.772, 0.63, 7.517], [7.004, 3.8, 12.649], [7.605, 0.274, 11.06], [7.267, 3.893, 7.768], [9.726, 9.904, 8.987], [3.13, 4.848, 13.713], [4.418, 3.445, 8.218], [9.18, 8.419, 6.343], [9.658, 9.838, 5.667], [4.358, 3.107, 6.647], [4.987, 6.878, 5.635], [2.139, 1.494, 8.745], [0.34, 4.955, 12.122], [1.559, 10.446, 6.675], [5.384, 7.474, 12.115], [0.732, 6.16, 6.407], [6.57, 6.749, 6.126], [5.154, 8.002, 9.265], [3.713, 6.039, 6.298], [9.44, 8.628, 7.962], [3.912, 6.239, 7.902], [5.108, 3.124, 10.793], [3.952, 9.04, 9.521], [1.174, 8.402, 12.236], [8.556, 4.02, 8.723], [9.779, 0.637, 7.911], [6.344, 1.036, 10.466], [1.042, 7.246, 14.663], [2.232, 6.563, 5.905], [0.519, 2.219, 10.661], [5.122, 5.385, 9.887], [9.471, 8.646, 13.618], [8.559, 3.198, 10.098], [0.201, 7.66, 13.373], [7.074, 5.351, 5.475], [8.817, 5.601, 9.046], [9.879, 3.659, 12.424], [9.993, 3.36, 6.238], [0.443, 5.064, 10.505], [2.713, 3.744, 10.068], [3.708, 4.437, 5.95], [0.556, 9.886, 9.916], [3.584, 1.677, 6.558], [1.836, 4.836, 12.762], [7.146, 3.866, 6.144], [4.549, 4.67, 12.832], [2.59, 8.304, 9.999], [8.424, 9.986, 9.91], [1.109, 8.529, 10.627], [5.812, 2.971, 5.914], [0.675, 2.271, 15.542], [0.611, 7.033, 23.294], [7.614, 7.033, 23.287], [4.114, 0.414, 21.817], [5.863, 3.079, 22.917], [7.613, 0.416, 21.818], [5.863, 4.549, 21.524], [9.366, 7.078, 21.332], [9.362, 3.078, 22.924], [0.27, 9.765, 15.896], [0.547, 10.128, 17.888], [9.627, 3.35, 17.601], [7.701, 9.871, 18.032], [5.865, 7.077, 21.332], [9.364, 4.55, 21.533], [2.668, 2.222, 15.968], [7.642, 9.298, 16.167], [4.055, 5.904, 19.719], [5.815, 6.776, 19.092], [7.614, 5.664, 21.814], [7.609, 4.226, 23.344], [0.682, 6.157, 19.581], [0.614, 5.666, 21.82], [7.593, 4.368, 17.694], [3.879, 0.544, 19.627], [7.321, 8.175, 18.992], [0.644, 4.711, 18.033], [2.476, 2.234, 19.277], [2.038, 8.984, 18.551], [7.675, 3.223, 19.43], [2.36, 1.83, 21.335], [2.362, 9.802, 21.533], [9.391, 2.128, 19.302], [0.509, 0.737, 19.638], [5.844, 10.64, 18.051], [0.611, 0.416, 21.82], [5.865, 1.826, 21.334], [5.924, 1.997, 19.094], [2.36, 7.081, 21.336], [9.241, 0.898, 17.522], [4.113, 5.665, 21.816], [3.338, 8.861, 15.954], [4.115, 7.031, 23.29], [9.209, 0.911, 14.585], [9.362, 9.801, 21.528], [4.114, 4.224, 23.343], [2.22, 0.917, 17.619], [5.864, 9.799, 21.528], [3.911, 10.018, 17.828], [7.778, 0.679, 19.689], [9.391, 5.843, 17.678], [0.613, 1.784, 23.295], [9.652, 8.86, 18.474], [9.14, 7.073, 19.207], [2.363, 3.078, 22.92], [7.623, 5.776, 19.698], [7.612, 9.475, 23.345], [0.61, 9.476, 23.345], [6.197, 5.742, 17.504], [2.196, 3.485, 17.496], [2.584, 7.156, 19.144], [2.362, 8.329, 22.921], [4.114, 9.473, 23.344], [0.614, 4.226, 23.347], [4.181, 0.801, 16.065], [7.614, 1.784, 23.294], [2.061, 6.341, 17.311], [4.112, 1.782, 23.289], [2.363, 4.551, 21.531], [9.363, 1.83, 21.338], [5.864, 8.327, 22.917], [9.362, 8.328, 22.918], [9.344, 2.233, 16.014], [0.568, 0.626, 14.629], [8.961, 9.58, 15.057], [8.299, 3.75, 15.585], [3.722, 10.167, 14.783], [6.367, 2.855, 17.363], [0.668, 3.4, 19.585], [4.397, 8.135, 18.502], [4.236, 3.041, 19.288], [3.142, 3.718, 14.795], [5.082, 1.896, 12.89], [10.119, 6.244, 12.759], [5.328, 6.451, 13.568], [7.584, 4.52, 14.178], [4.722, 9.56, 13.539], [4.762, 1.196, 11.256], [3.581, 6.307, 14.375], [6.778, 6.063, 14.484], [2.474, 7.265, 15.737], [2.33, 0.658, 14.308]]}, "run_times": ["melt and quench of 2 cells with the learned potential PET-MAD, 64 runs (164 atoms): 2,758 to 4,999 s each on 4 vCPUs (AMD EPYC, Intel Xeon).", "r²SCAN relaxation, 128 runs (164 atoms): 114 to 558 s each on 16 vCPUs (AMD EPYC, Intel Xeon).", "HSE06 single point, 4 runs (164 atoms): 427 to 525 s each on 16 vCPUs (AMD EPYC)."]}